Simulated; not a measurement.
{"formula": "HfIr2Pd", "space_group": "P4/mmm", "property": "orbital make-up of the electronic states", "method": {"name": "r²SCAN, with Löwdin's projections of the states", "program": "our DFT code", "known_error": "In our tests on 61 crystals, our DFT code and VASP agreed within 0.05 eV on a centre and 1 point on a share nine times in ten, but another choice of orbitals often changes a share by 10 to 60% of itself, and typically moves a centre by 0.1 eV, or by 0.3 for an early metal's d and 0.7 for a metal's p."}, "notes": ["Our DFT code projects the states on free atoms' orbitals, made orthogonal by Löwdin's method, and our own script averages over energy, so counts and shares are approximate.", "A shell's centre is the mean energy of the middle 80% of its filled states, over all its element's atoms, and its marks are the means around their 10% and 90% points. Its count includes its share of the bonds, so a formally empty shell has one too.", "Energies are from the Fermi level, and states are counted down to −12 eV, or −17 for Hf 5d. A shell may have gaps between its marks, so its centre is a mean and needn't be a level. Weight in a distant band can pull a mark far out, and the centre too.", "Densities of states are of both spins, and are converged to about 5%, except beside narrow peaks and in dips. Those at the Fermi level are averaged over about 0.1 eV, so beside a steep edge they take in its tail.", "The rest of the states lies in shells that aren't named, such as most elements' outer s, or in no orbital, as between the atoms. Most metals' empty p shells aren't projected on, so their neighbours' counts and shares take in part of that weight.", "These states are calculated without spin–orbit coupling, which would split Hf 5d and Ir 5d."], "structure": {"cell": {"a": 3.979, "c": 3.898}, "sites": [["Hf", "1a", 0, 0, 0], ["Ir", "2e", 0, 0.5, 0.5], ["Pd", "1c", 0.5, 0.5, 0]], "relaxed_in": "r²SCAN", "starting_structure": "a calculated one from the Alexandria database"}, "values": {"filled_shells": {"Hf 5d": {"electrons_per_atom": 3.0, "centre_eV": -3.35, "lower_mark_eV": -5.9, "upper_mark_eV": -0.8}, "Ir 5d": {"electrons_per_atom": 7.9, "centre_eV": -2.96, "lower_mark_eV": -5.4, "upper_mark_eV": -0.9}, "Pd 4d": {"electrons_per_atom": 9.1, "centre_eV": -3.86, "lower_mark_eV": -5.7, "upper_mark_eV": -1.7}}, "states_at_the_fermi_level_per_eV_per_atom": 0.56, "mean_states_per_eV_per_atom_in_ranges_from_the_fermi_level": {"−1.5 to 0 eV": 0.87, "−0.3 to 0 eV": 0.55, "0 to 0.3 eV": 0.67, "0 to 1.5 eV": 0.33}, "shares_at_the_fermi_level_percent": {"Ir 5d": 68, "Pd 4d": 14, "Hf 5d": 8, "the rest": 11}, "states_at_the_fermi_level_per_eV_per_atom_of_its_element": {"Hf 5d": 0.17, "Ir 5d": 0.76, "Pd 4d": 0.32}}, "ground_state": {"method": "r²SCAN", "program": "our DFT code", "energy_above_hull_meV_per_atom": 85, "magnetic_order": "none"}, "notes_on_the_results": {"notes": ["Within 1.5 eV of the Fermi level the density of states, per eV and atom and averaged over about 0.1 eV, is highest (1.21) at −1.35 eV. Within 1.5 eV of the Fermi level it is lowest (0.070) at +1.25 eV."]}, "run_times": {"this_property": ["Our DFT code, r²SCAN single point with density of states (4 atoms, 9×9×9 k-mesh, 17×17×17 k-mesh for the density of states): 22 s on 4 vCPUs (AMD EPYC)."]}}